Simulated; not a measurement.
{"formula": "Nb12PtZn3", "space_group": "Pmmm", "property": "plasma frequency and Fermi velocity", "method": {"name": "r²SCAN", "program": "The DFT code and BoltzTraP2 26.3.1", "known_error": "In our tests on 28 metals, its plasma frequencies missed the measured ones by 13% in the median and were mostly too high, most of all in the magnets Fe and FeSn, at 1.7 and 2.6 times the measured."}, "notes": ["BoltzTraP2 interpolated the bands from 2347 irreducible k-points. The sums over the Fermi surface are at 300 K, without spin–orbit coupling. The plasma frequency is Drude's, unscreened. All electrons are taken to have one mean free path λ, which isn't calculated. Correlations that make electrons heavier are left out."], "values": {"plasma_frequency_eV": 3.16, "rms_fermi_velocity_1e5_m_per_s": 2.67, "resistivity_times_mean_free_path_1e-16_ohm_m2": 14.7, "lowest_plasma_frequency_eV": 2.55, "highest_plasma_frequency_eV": 3.65, "resistivity_times_mean_free_path_along_best_axis_1e-16_ohm_m2": 11.2, "resistivity_times_mean_free_path_along_worst_axis_1e-16_ohm_m2": 20.2}, "structure": {"cell": {"a": 5.153, "b": 5.145, "c": 10.33}, "sites": [["Nb", "2m", 0, 0.2507, 0], ["Nb", "2n", 0, 0.251, 0.5], ["Nb", "2s", 0.5, 0, 0.1211], ["Nb", "2s", 0.5, 0, 0.3723], ["Nb", "4x", 0.2523, 0.5, 0.2515], ["Pt", "1f", 0.5, 0.5, 0], ["Zn", "1h", 0.5, 0.5, 0.5], ["Zn", "2q", 0, 0, 0.2501]], "relaxed_in": "r²SCAN", "starting_structure": "a calculated one from the Alexandria database"}, "ground_state": {"method": "r²SCAN", "program": "dft", "energy_above_hull_meV_per_atom": 50, "magnetic_order": "none"}, "notes_on_the_results": {"notes": ["The plasma frequency is 3.65 eV along b, 3.17 along a and 2.55 along c, with a root mean square of 3.16. On their own k-mesh, these sums have 0.91 states per eV and atom at the Fermi level.", "The resistivity times λ is 11.2 × 10⁻¹⁶ Ω m² along b, 15.3 along a and 20.2 along c, with a harmonic mean of 14.7."]}, "run_times": {"this_property": ["r²SCAN single point with band energies, 11 runs (16 atoms, 180 k-points): from 16 s (bands at 343 k-points) to 77 s (bands at 900 k-points) on 16 vCPUs, summing to 7.7 min.", "BoltzTraP2, band interpolation and Boltzmann transport, 5 runs (16 atoms, 12 bands): from 3 s (64 irreducible k-points) to 30 s (2,347 irreducible k-points) on 4 vCPUs (Intel Xeon), summing to 48 s.", "Together these used 2.1 vCPU-hours."]}}